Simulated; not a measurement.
{"step": "Rh(CH2CHCHCH2)(Cp)* → Rh(Cp)* + CH2CHCHCH2*", "covered_by": "NH*, 14 in the cell, or 7.9 a nm²", "abbreviations": {"Cp": "cyclopentadienyl, C5H5"}, "face": "Rh(211)", "about": "Part of a network of reactions for the thermal atomic layer deposition of Rh on itself. The slab was cut from the crystal at rev-vdW-DF2's lattice (a = 3.811 Å), and is 8.4 Å thick, with its lowest 50% of atoms held. It has (111) terraces three atoms wide, between (100) steps. In rev-vdW-DF2's tests of this slab with Cl, CO and an adatom, a finer k-mesh than the energies' moved an energy of adsorption by up to 0.02 eV (1.3%), a wider cell (where the site was the same) by 0.006 eV (0.4%), and more held layers by 0.03 eV (1.7%), where the percentages are of those energies' mean size. The clean slab has no moment in rev-vdW-DF2, but r²SCAN+rVV10 has a magnetic state that is 2 meV an atom lower, which isn't used.", "method": "Plane-wave PAW DFT in our DFT code. rev-vdW-DF2 made the structures and vibrations, from starts that learned potentials proposed, and r²SCAN+rVV10, optB88-vdW and RPBE are single points on those structures. optB88-vdW is close kin to rev-vdW-DF2, so their agreement shows little. RPBE has no dispersion, so it binds large fragments too weakly, to the slab and to each other. A star marks what is adsorbed. Energies are electronic, with no zero-point energy unless they say so. PET-MAD ran with D3 dispersion. The slab is Rh120, with its lowest 60 atoms held, in a cell of 1.78 nm² by 25 Å, with a dipole correction. Its k-mesh is 2×2 shifted for structures and 2×2 shifted for energies, which are extrapolated from a Gaussian smearing of 0.2 eV. Each energy had a search for lower electronic states. rev-vdW-DF2's also tested for a magnet, and the other methods have spin only where it found one. In a bond or a structure the slab's atoms are marked (s) and the layer's (l), and z is from the slab's highest atom under the layer alone. Atoms count as bonded within 1.22 times the sum of their covalent radii plus 0.1 Å, and hollows of different stacking aren't told apart. Wavenumbers are with the slab held still, so by the reduced mass the stretch of a bond to one of its atoms is too low, by up to about half where that atom is much the lighter. The layer is held still too, so the stretch of a heavy atom's bond to one of its light atoms can be several times too low. The layer's copies are spectators, and whatever the equation names is added to them. Every structure has that same count, which stay whole on the slab but are arranged anew, and its energy is taken against the layer alone, as its own search arranged it, which needn't be the lowest way. What is added can squeeze the spectators into the rest of a small cell, which can cost more than on a wide face at this coverage. Only a metal atom that is added, bare or in a complex, may bond to spectators, and not if one of its ligands is their like. Any other bond to one counts as another species, and so as another step. Whether such a layer would form, or last at a process's temperature, isn't tested here. Each reactant and product is at its lowest found, in a cell of its own with the whole layer. But Rh(CH2CHCHCH2)(Cp)* was sought by landing the free molecule, so a lower form may lie behind a barrier. A path may pass through such a form, and the values still count from the given one.", "the_layer_alone_in_rev-vdW-DF2": {"copies_by_their_bonds": {"N to 3 Rh": 10, "N to 4 Rh": 4}}, "search": "The learned potential PET-MAD began 32 scans, tried tops in 128 further arrangements of the spectators, and refined the lowest. DFT tried 2 of its lowest paths, and a lower one may exist. Moves between sites, of the spectators too, are taken to be faster than the step.", "known_errors": ["Against 15 barriers of small molecules on Ru, Rh, Ir and NiAl, derived from measurements (three are those of functionals that match molecular beams, one of them RPBE), the mean absolute error was 0.41 eV (46% of the mean size) in rev-vdW-DF2, 0.50 (55%) in r²SCAN+rVV10, 0.35 (39%) in optB88-vdW and 0.16 (18%) in RPBE. On average rev-vdW-DF2 put the 7 from the gas 0.56 eV (77%) too low, the 5 splittings on the surface 0.29 eV (31%) too low and the 3 recombinations 0.28 eV (22%) too high. In rev-vdW-DF2, 29 differences between them of over 0.2 eV (0.87 on average) were 58% off, and 86% had the right sign. So rev-vdW-DF2 missed our pass mark (0.2 eV and 25%, with differences under 50% off and 85% right in sign). RPBE met it. Trends between faces are barely tested. No measured case had a halogen, a precursor or a large ligand, or was on Mo or a silicide.", "In all 26 whole reactions that were checked against tabulated enthalpies (of metal halides, carbonyls and RuO₄), all four methods put the way from the gaseous precursor to the film too far uphill, by a mean 1.6 to 1.9 eV a molecule (47% to 57% of the mean size). Their spread doesn't show this error, and how it's shared among the steps is unknown.", "That check is of clean faces. Among spectators only two values were checked, water's binding among O on Ru and CO's barrier to burning among O on Rh (with 0.44 of a layer, against the measured 0.5), and the mean absolute error was 0.18 eV (20% of the mean size) in rev-vdW-DF2, 0.33 (37%) in r²SCAN+rVV10, 0.18 (21%) in optB88-vdW and 0.27 (30%) in RPBE. These are too few for a pass.", "A lower arrangement may exist. A fragment that is no step's reactant has seldom had such a start.", "Of 161 random states and tops on covered faces, a search twice as long from another seed found one lower by over 0.1 eV for 29 (18%), by 1.12 eV at most, and only a higher one for 25. It found one for 1 of the 2 that had none.", "In 14 random cases with no spin in the narrower cells, VASP's r²SCAN+rVV10 gave the saddles' heights over their two ends within 0.008 eV of this program's on average (1.0% of their mean size), and 0.04 eV at worst."], "outcome": "The top is a saddle that was converged on DFT's forces, with a negative curvature along its mode. DFT relaxations from its two sides gave the structures before and after it. Those could stop at 0.05 eV/Å, so either may be a shelf and no true minimum.", "top_above_the_reactants_eV": {"covered": {"rev-vdW-DF2": 0.64, "r²SCAN+rVV10": 0.42, "optB88-vdW": 0.62, "RPBE": 2.05, "range": "1.63 eV, 175% of their mean size (0.22 eV without RPBE)"}, "clean": {"rev-vdW-DF2": 0.08, "r²SCAN+rVV10": 0.08, "optB88-vdW": 0.09, "RPBE": 0.06}}, "top_above_the_free_molecule_eV": {"covered": {"rev-vdW-DF2": -0.32, "r²SCAN+rVV10": -0.76, "optB88-vdW": -0.53, "RPBE": 2.36, "range": "3.12 eV, 314% of their mean size (0.44 eV without RPBE)", "signs": "differ, but only by RPBE's"}, "clean": {"rev-vdW-DF2": -3.77, "r²SCAN+rVV10": -4.3, "optB88-vdW": -3.7, "RPBE": -1.2}}, "rise_of_the_top_from_the_clean_face_eV": {"rev-vdW-DF2": 3.45, "r²SCAN+rVV10": 3.53, "optB88-vdW": 3.17, "RPBE": 3.56, "range": "0.39 eV, 11% of their mean size (0.36 eV without RPBE)", "signs": "agree"}, "entrance": "PET-MAD pressed the molecule through the layer onto the slab and lifted it off in several ways, and DFT relaxed only the highest point of the lowest one or two, with the height of its centre held and springs that keep its bonds from stretching far, which can raise it. A point whose layer then moved by over 0.8 Å is passed over, so the easiest way in may be lower. It lay 4.0 Å from the slab, and at -0.40 eV against the free molecule in rev-vdW-DF2. So no clear barrier over the gas was seen, but the potential may hide one further in.", "rates": {"about": "By transition-state theory, at kT/h over the highest in free energy of the top and the two sides, with no tunnelling, diffusion or count of equivalent paths. Where two fragments meet, a constant is per site, and is to be multiplied by both coverages. The adsorbate's atoms vibrate harmonically on a rigid slab, with imaginary modes and those under 50 cm⁻¹ raised to that, which understates the entropy of what is loosely bound. They leave out the layer's own vibrations and the entropy of its arrangements. The products apart have no energy here, so no rise to them is counted.", "°C": [200, 300, 400], "forward": {"rev-vdW-DF2_zero_point_change_to_the_top_eV": -0.12, "rev-vdW-DF2_prefactor_over_the_top_at_300_°C_per_s": "3.8e+11", "log10_rate_constant_per_s": {"rev-vdW-DF2": [5.9, 7.0, 7.7], "r²SCAN+rVV10": [8.2, 8.9, 9.3], "optB88-vdW": [6.2, 7.2, 7.9], "RPBE": [-9.1, -5.4, -2.9], "range": [17.3, 14.3, 12.2], "range_without_RPBE": [2.3, 1.9, 1.6]}}, "from_the_gas": {"about": "Of an ideal gas that is trapped at every collision, and then either leaves or takes this step, on 15 sites a nm². It assumes a free way to where the path begins, which may be a ready hole in the layer, so the real chance may be orders of magnitude lower.", "collisions_per_site_and_s_at_10_Pa": [5400.0, 4900.0, 4500.0], "log10_chance_per_collision_if_the_way_in_is_free": {"rev-vdW-DF2": [-2.0, -2.5, -2.9], "r²SCAN+rVV10": [0.0, 0.0, -0.1], "optB88-vdW": [-0.2, -0.8, -1.4], "RPBE": [-30.6, -26.1, -23.0], "range": [30.6, 26.1, 22.9], "range_without_RPBE": [2.0, 2.5, 2.8]}}}, "in_rev-vdW-DF2": {"apart": {"Rh(CH2CHCHCH2)(Cp)*": "it lies clear of the slab"}, "along_the_path": {"before": {"eV_against_the_top_on_the_structures_mesh": -0.38, "parting_Rh1–C7_Å": 2.27, "bonded": "Rh to 5 Rh; C to 1 Rh (×4)"}, "top": {"eV_against_the_top_on_the_structures_mesh": 0.0, "parting_Rh1–C7_Å": 2.83, "bonded": "Rh to 5 Rh; C to 1 Rh (×4)"}, "after": {"eV_against_the_top_on_the_structures_mesh": -0.07, "parting_Rh1–C7_Å": 2.91, "bonded": "Rh to 5 Rh; C to 1 Rh (×4)"}}, "at_the_top": {"bonds_to_the_slab_Å": {"Rh1–Rh(s)": [2.58, 2.61, 2.61, 2.67, 2.69], "C2–Rh(s)": [2.13], "C5–Rh(s)": [2.17], "C12–Rh(s)": [2.14], "C14–Rh(s)": [2.21]}, "own_bonds_Å": {"C2–C5": 1.48, "C5–C7": 1.47, "C7–C9": 1.35, "C12–C14": 1.48, "C14–C16": 1.45, "C16–C18": 1.39, "Rh1–C20": 2.14, "C12–C20": 1.47, "C18–C20": 1.46}, "bader_charge_e": -0.4, "bader_charges_e": {"Rh1": 0.13, "C2": -0.11, "C5": -0.07, "C7": -0.05, "C9": -0.08, "C12": -0.07, "C14": -0.1, "C16": -0.03, "C18": -0.08, "C20": -0.1}, "work_function_eV": {"the_layer_alone": 3.48, "with_it": 3.76}, "wavenumbers_cm-1": "108i 69 116 119 127 132 144 151 153 187 203 233 290 298 365 379 478 558 562 605 643 653 687 705 758 790 800 818 839 856 876 925 946 956 963 966 995 1029 1038 1066 1090 1138 1228 1255 1269 1290 1304 1365 1386 1406 1416 1563 2933 2964 2964 2982 3013 3013 3031 3058 3076 3108 3170", "to_the_nearest_spectators_Å": ["H6–H(l) 1.78", "H11–H(l) 2.06", "H19–H(l) 2.06"], "structure_Å": "Rh1 0.00 0.00 0.56; C2 2.45 4.24 1.64; H3 2.32 5.22 2.13; H4 3.13 3.59 2.21; C5 1.17 3.61 1.22; H6 0.37 4.35 1.12; C7 0.63 2.42 1.89; H8 -0.45 2.25 1.73; C9 1.29 1.63 2.78; H10 0.78 0.86 3.36; H11 2.34 1.80 3.01; C12 -1.49 -2.12 2.06; H13 -2.45 -2.14 2.58; C14 -0.70 -3.37 1.95; H15 -1.05 -4.27 2.49; C16 0.68 -2.98 2.11; H17 1.54 -3.65 2.06; C18 0.77 -1.62 2.36; H19 1.69 -1.08 2.62; C20 -0.55 -1.02 2.35; H21 -0.87 -0.21 3.02; Rh(s) -0.32 1.39 -1.72; Rh(s) 0.18 -1.30 -1.70; Rh(s) 2.01 0.51 -1.02; Rh(s) -2.39 0.93 -0.20; Rh(s) -1.88 -1.68 0.00; Rh(s) 3.42 4.82 -0.17; Rh(s) 1.49 3.14 -0.87; Rh(s) -1.26 -4.31 0.03; H(l) -1.09 5.28 0.70; H(l) 3.89 0.87 2.03; H(l) 3.28 -2.04 1.72"}}, "notes": ["Rh(CH2CHCHCH2)(Cp)* is bound differently on the clean face (Rh to 5 Rh; C to 2 Rh; C to 1 Rh (×4)), so the two faces' values are of unlike states.", "In RPBE the reactant lies above the free molecule at this structure, so barriers and rates from that state mean little there."], "run_times": ["a search for a fragment's layers with the learned potential PET-MAD (200 atoms): 6,459 s on 16 vCPUs (Intel Xeon).", "anneals by molecular dynamics, and relaxations with a learned potential, and not DFT (148 atoms): 104 s on one shared H100.", "relaxations with a learned potential, and not DFT (148 atoms): 1 s on one shared H100.", "rev-vdW-DF2 relaxation of a slab in our DFT code, 4 runs (148 atoms): 178 to 219 s each on 16 vCPUs (AMD EPYC).", "rev-vdW-DF2 single point on a slab in our DFT code, with a search for lower electronic states, 3 runs (148 to 169 atoms): 102 to 1,115 s each on 16 vCPUs (AMD EPYC, Intel Xeon).", "a search for a fragment's poses with the learned potential PET-MAD (141 atoms): 1,648 s on 16 vCPUs (AMD EPYC).", "a search for a step's saddles with the learned potential PET-MAD, 2 runs (141 to 169 atoms): 4,913 to 5,346 s each on 16 vCPUs (AMD EPYC, Intel Xeon).", "a search for a fragment's poses among spectators with the learned potential PET-MAD (169 atoms): 1,909 s on 16 vCPUs (Intel Xeon).", "rev-vdW-DF2 search for a saddle and its ends in our DFT code, with the learned potential PET-MAD choosing the steps (169 atoms): 2,280 s on 16 vCPUs (AMD EPYC).", "r²SCAN+rVV10 single point on a slab in our DFT code, with a search for lower electronic states, 2 runs (148 to 169 atoms): 322 to 332 s each on 16 vCPUs (AMD EPYC).", "optB88-vdW single point on a slab in our DFT code, with a search for lower electronic states, 2 runs (148 to 169 atoms): 102 to 117 s each on 16 vCPUs (AMD EPYC).", "RPBE single point on a slab in our DFT code, with a search for lower electronic states, 2 runs (148 to 169 atoms): 89 to 103 s each on 16 vCPUs (AMD EPYC, Intel Xeon).", "rev-vdW-DF2 force constants of an adsorbate by finite differences in our DFT code, 4 runs (169 atoms): 1,966 to 2,451 s each on 16 vCPUs (AMD EPYC, Intel Xeon)."]}